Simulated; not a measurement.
{"formula": "BaAu2Al", "space_group": "P6_3/mmc", "property": "orbital make-up of the electronic states", "method": {"name": "r²SCAN, with Löwdin's projections of the states", "program": "our DFT code", "known_error": "In our tests on 61 crystals, our DFT code and VASP agreed within 0.05 eV on a centre and 1 point on a share nine times in ten, but another choice of orbitals often changes a share by 10 to 60% of itself, and typically moves a centre by 0.1 eV, or by 0.3 for an early metal's d and 0.7 for a metal's p."}, "notes": ["Our DFT code projects the states on free atoms' orbitals, made orthogonal by Löwdin's method, and our own script averages over energy, so counts and shares are approximate.", "A shell's centre is the mean energy of the middle 80% of its filled states, over all its element's atoms, and its marks are the means around their 10% and 90% points. Its count includes its share of the bonds, so a formally empty shell has one too.", "Energies are from the Fermi level, and states are counted down to −12 eV, or −17 for Ba 5p and Al 3p. A shell may have gaps between its marks, so its centre is a mean and needn't be a level. Weight in a distant band can pull a mark far out, and the centre too.", "Densities of states are of both spins, and are converged to about 5%, except beside narrow peaks and in dips. Those at the Fermi level are averaged over about 0.1 eV, so beside a steep edge they take in its tail.", "The rest of the states lies in shells that aren't named, such as most elements' outer s, or in no orbital, as between the atoms. Most metals' empty p shells aren't projected on, so their neighbours' counts and shares take in part of that weight.", "The empty d shell of Ba is projected on for the shares, and not for the counts.", "The d shell of Ba is wide enough to take in part of the neighbours' states, so its weight at the Fermi level can be too high.", "These states are calculated without spin–orbit coupling, which would split Au 5d and Ba 5p."], "caution": "The crystal's structure or ground state is in some doubt; see the notes after the results.", "structure": {"cell": {"a": 4.525, "c": 11.619}, "sites": [["Ba", "2c", "1/3", "2/3", 0.25], ["Au", "4f", "1/3", "2/3", 0.549], ["Al", "2a", 0, 0, 0]], "relaxed_in": "r²SCAN", "starting_structure": "a calculated one from the Alexandria database"}, "values": {"filled_shells": {"Ba 5p": {"electrons_per_atom": 6.0, "centre_eV": -14.01, "lower_mark_eV": -14.2, "upper_mark_eV": -13.8}, "Au 5d": {"electrons_per_atom": 9.7, "centre_eV": -4.96, "lower_mark_eV": -6.4, "upper_mark_eV": -3.8}, "Al 3p": {"electrons_per_atom": 2.7, "centre_eV": -3.0, "lower_mark_eV": -6.9, "upper_mark_eV": -0.3}}, "states_at_the_fermi_level_per_eV_per_atom": 0.4, "mean_states_per_eV_per_atom_in_ranges_from_the_fermi_level": {"−1.5 to 0 eV": 0.38, "−0.3 to 0 eV": 0.51, "0 to 0.3 eV": 0.36, "0 to 1.5 eV": 0.54}, "shares_at_the_fermi_level_percent": {"Al 3p": 37, "Ba 5d": 30, "Au 5d": 9, "the rest": 24}, "states_at_the_fermi_level_per_eV_per_atom_of_its_element": {"Ba 5d": 0.47, "Au 5d": 0.074, "Al 3p": 0.6}}, "ground_state": {"method": "r²SCAN", "program": "our DFT code", "energy_above_hull_meV_per_atom": 62, "magnetic_order": "none"}, "notes_on_the_results": {"notes": ["Within 1.5 eV of the Fermi level the density of states, per eV and atom and averaged over about 0.1 eV, is highest (0.83) at +0.75 eV. Within 1.5 eV of the Fermi level it is lowest (0.30) at −0.65 eV.", "The remaining notes are on the crystal's structure and ground state.", "Another structure of this formula, one built by analogy with a form of BaAu₂Cd, in space group Pnma, lies 59 meV per atom below the crystal."]}, "run_times": {"this_property": ["Our DFT code, r²SCAN single point with density of states, 2 runs (8 atoms, 243 k-points, 1,734-point k-mesh for the density of states): 73 to 74 s each on 4 vCPUs (Intel Xeon).", "Of these, the runs added for the analysis of the shells (methods run: r²SCAN) used 4.9 vCPU-minutes.", "Of these, the runs added for the analysis of the Fermi level (methods run: r²SCAN) used 4.9 vCPU-minutes.", "A calculation may also rest on runs that weren't added for it."]}}